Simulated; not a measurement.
{"step": "MoF5* + BH2* → MoF4* + BH2F*", "face": "Mo(110)", "about": "Part of a network of reactions for the thermal atomic layer deposition of Mo on itself. The slab was cut from the crystal at rev-vdW-DF2's lattice (a = 3.149 Å), and is 6.7 Å thick, with its lowest 50% of atoms held. In rev-vdW-DF2's tests of this slab with Cl, CO and an adatom, a finer k-mesh than the energies' moved an energy of adsorption by up to 0.03 eV (1.5%), a wider cell (where the site was the same) by 0.02 eV (0.8%), and more held layers by 0.02 eV (0.9%), where the percentages are of those energies' mean size. ", "method": "Plane-wave PAW DFT in our DFT code. rev-vdW-DF2 made the structures and vibrations, from starts that learned potentials proposed, and r²SCAN+rVV10, optB88-vdW and RPBE are single points on those structures. optB88-vdW is close kin to rev-vdW-DF2, so their agreement shows little, and RPBE has no dispersion, so it binds large fragments too weakly. A star marks what is adsorbed. Each fragment is alone in its cell on a clean face, where a film that grows is crowded and rough. Energies are electronic, with no zero-point energy unless they say so. The slab is Mo64, with its lowest 32 atoms held, in a cell of 1.12 nm² by 25 Å, with a dipole correction. Its k-mesh is 2×2 shifted for structures and 3×3 for energies, which are extrapolated from a Gaussian smearing of 0.2 eV. Each energy had a search for lower electronic states. rev-vdW-DF2's also tested for a magnet, and the other methods have spin only where it found one. Wavenumbers are with the slab held still, so by the reduced mass the stretch of a bond to one of its atoms is too low, by up to about half where that atom is much the lighter. Reactants and products are each at their lowest found, and apart, from runs that aren't among those timed here. For a metal complex that any cycle doses, a whole silane, H2, O2, O3 and N2O, that is only among the forms in which it lands from the gas. Atoms count as bonded within 1.22 times the sum of their covalent radii plus 0.1 Å, and hollows of different stacking aren't told apart.", "search": "The learned potential PET-MAD began 18 scans and 40 guesses with the bonds half made, and refined the lowest, which it also tried at 24 other places. Another learned potential climbed from 32 copies of the lowest tops. DFT tried 1 of the lowest paths, and a lower one may exist. Moves between sites and conformers are taken to be faster than the step. One calculator jumped between all these structures, which is the likely cause of any warning on its trajectory's energy.", "known_errors": ["Against 15 barriers of small molecules on Ru, Rh, Ir and NiAl, derived from measurements (three are those of functionals that match molecular beams, one of them RPBE), the mean absolute error was 0.41 eV (46% of the mean size) in rev-vdW-DF2, 0.50 (55%) in r²SCAN+rVV10, 0.35 (39%) in optB88-vdW and 0.16 (18%) in RPBE. On average rev-vdW-DF2 put the 7 from the gas 0.56 eV (77%) too low, the 5 splittings on the surface 0.29 eV (31%) too low and the 3 recombinations 0.28 eV (22%) too high. In rev-vdW-DF2, 29 differences between them of over 0.2 eV (0.87 on average) were 58% off, and 86% had the right sign. So rev-vdW-DF2 missed our pass mark (0.2 eV and 25%, with differences under 50% off and 85% right in sign). RPBE met it. Trends between faces are barely tested. No measured case had a halogen, a precursor or a large ligand, or was on Mo or a silicide.", "In all 26 whole reactions that were checked against tabulated enthalpies (of metal halides, carbonyls and RuO₄), all four methods put the way from the gaseous precursor to the film too far uphill, by a mean 1.6 to 1.9 eV a molecule (47% to 57% of the mean size). Their spread doesn't show this error, and how it's shared among the steps is unknown.", "A random 162 steps were searched again on PET-MAD alone, about three times as hard and from another seed. In rev-vdW-DF2 its top was over 0.1 eV lower (about 14% of a typical barrier) in 24, and that much higher in 11. Only 10 of the lower ones were converged saddles that lead to the products, and those were at most 0.5 eV lower.", "As a test of the program alone, VASP made r²SCAN+rVV10 single points on the same structures for 1099 steps of smaller fragments without spin. Its barriers differed from our DFT code's by a mean 0.004 eV (0.6% of their mean size), and by at most 0.03."], "outcome": "The top is a saddle that was converged on DFT's forces, with a negative curvature along its mode. DFT relaxations from its two sides gave the structures before and after it. Those could stop at 0.05 eV/Å, so either may be a shelf and no true minimum. It's the highest point of a path of several stages, not all of which DFT followed.", "top_above_the_reactants_eV": {"rev-vdW-DF2": 0.79, "r²SCAN+rVV10": 0.83, "optB88-vdW": 0.78, "RPBE": 0.84, "range": "0.06 eV, 7% of their mean size (0.05 eV without RPBE)"}, "reaction_energy_eV": {"rev-vdW-DF2": -0.36, "r²SCAN+rVV10": -0.2, "optB88-vdW": -0.35, "RPBE": -0.25, "range": "0.16 eV, 55% of their mean size (0.16 eV without RPBE)", "signs": "agree"}, "rates": {"about": "By transition-state theory, at kT/h over the highest in free energy of the top and the two sides, with no tunnelling, diffusion or count of equivalent paths. Where two fragments meet, a constant is per site, and is to be multiplied by both coverages. The adsorbate's atoms vibrate harmonically on a rigid slab, with imaginary modes and those under 50 cm⁻¹ raised to that, which understates the entropy of what is loosely bound.", "°C": [200, 300, 400], "forward": {"rev-vdW-DF2_zero_point_change_to_the_top_eV": 0.01, "rev-vdW-DF2_prefactor_over_the_top_at_300_°C_per_s": "4.5e+12", "log10_rate_constant_per_s": {"rev-vdW-DF2": [4.1, 5.6, 6.7], "r²SCAN+rVV10": [3.7, 5.3, 6.4], "optB88-vdW": [4.2, 5.7, 6.7], "RPBE": [3.6, 5.2, 6.3], "range": [0.6, 0.5, 0.4], "range_without_RPBE": [0.5, 0.4, 0.3]}}, "backward": {"rev-vdW-DF2_zero_point_change_to_the_top_eV": -0.05, "rev-vdW-DF2_prefactor_over_the_top_at_300_°C_per_s": "6.8e+12", "log10_rate_constant_per_s": {"rev-vdW-DF2": [1.0, 3.1, 4.6], "r²SCAN+rVV10": [2.3, 4.2, 5.5], "optB88-vdW": [1.2, 3.3, 4.8], "RPBE": [1.6, 3.6, 5.1], "range": [1.3, 1.1, 0.9], "range_without_RPBE": [1.3, 1.1, 0.9]}}}, "in_rev-vdW-DF2": {"apart": {"MoF5*": "Mo to 4 Mo; F to 1 Mo (×4)", "BH2*": "B to 4 Mo; H to 1 Mo (×2)", "MoF4*": "Mo to 4 Mo; F to 1 Mo (×4)", "BH2F*": "B to 3 Mo; H to 1 Mo (×2); F to 1 Mo"}, "along_the_path": {"before": {"eV_against_the_top_on_the_structures_mesh": -0.68, "parting_Mo1–F6_Å": 2.02, "forming_F6–B7_Å": 2.84, "bonded": "Mo to 4 Mo; F to 1 Mo (×4); B to 4 Mo; H to 1 Mo (×2)"}, "top": {"eV_against_the_top_on_the_structures_mesh": 0.0, "parting_Mo1–F6_Å": 2.19, "forming_F6–B7_Å": 1.76, "bonded": "Mo to 4 Mo; F to 1 Mo (×4); B to 3 Mo; H to 1 Mo (×2)"}, "after": {"eV_against_the_top_on_the_structures_mesh": -0.18, "parting_Mo1–F6_Å": 2.41, "forming_F6–B7_Å": 1.46, "bonded": "Mo to 4 Mo; F to 1 Mo (×3); B to 3 Mo; H to 1 Mo (×2)"}}, "at_the_top": {"bonds_to_the_slab_Å": {"Mo1–Mo(s)": [2.66, 2.66, 2.9, 2.99], "F2–Mo(s)": [2.13], "F3–Mo(s)": [2.14], "F5–Mo(s)": [2.14], "F6–Mo(s)": [2.32], "B7–Mo(s)": [2.26, 2.26, 2.38], "H8–Mo(s)": [2.04], "H9–Mo(s)": [2.04]}, "own_bonds_Å": {"Mo1–F2": 2.03, "Mo1–F3": 2.04, "Mo1–F4": 1.91, "Mo1–F5": 2.04, "Mo1–F6": 2.19, "F6–B7": 1.76, "B7–H8": 1.26, "B7–H9": 1.26}, "bader_charge_e": -1.87, "bader_charges_e": {"Mo1": 1.69, "F2": -0.66, "F3": -0.67, "F4": -0.6, "F5": -0.67, "F6": -0.72, "B7": 0.83, "H8": -0.53, "H9": -0.53}, "work_function_eV": {"clean": 4.84, "with_it": 5.71}, "d_band_centre_of_the_bonded_atoms_when_clean_eV": -0.21, "moment_of_the_cell_μB": 0.83, "largest_move_of_a_slab_atom_Å": 0.17, "wavenumbers_cm-1": "353i 72 81 86 116 144 145 156 181 186 243 296 304 314 335 394 444 449 454 480 582 598 750 907 1142 2050 2136", "structure_Å": "Mo1 0.00 0.00 2.13; F2 1.66 -1.17 2.24; F3 -1.14 -1.69 2.20; F4 -0.05 0.03 4.04; F5 1.21 1.64 2.20; F6 -1.79 1.26 2.35; B7 -3.09 2.18 1.61; H8 -4.09 1.55 2.05; H9 -2.82 3.34 2.05; Mo(s) 1.81 -1.28 0.12; Mo(s) 1.03 1.34 0.09; Mo(s) -0.92 -1.42 0.09; Mo(s) -1.63 1.15 0.03; Mo(s) -4.47 1.26 0.07; Mo(s) -2.68 3.79 0.07"}}, "run_times": ["a search for a fragment's poses with the learned potential PET-MAD (70 atoms): 391 s on 16 vCPUs (AMD EPYC).", "a search for a step's saddles with the learned potential PET-MAD (73 atoms): 1,272 s on 16 vCPUs (AMD EPYC).", "rev-vdW-DF2 search for a saddle and its ends in our DFT code, with the learned potential PET-MAD choosing the steps, 2 runs (73 atoms): 782 to 6,815 s each on 16 vCPUs (AMD EPYC).", "rev-vdW-DF2 relaxation of a slab in our DFT code (64 atoms): 29 s on 16 vCPUs (AMD EPYC).", "rev-vdW-DF2 single point on a slab in our DFT code, with a search for lower electronic states, 3 runs (64 to 73 atoms): 20 to 323 s each on 16 vCPUs (AMD EPYC).", "r²SCAN+rVV10 single point on a slab in our DFT code, with a search for lower electronic states, 2 runs (64 to 73 atoms): 166 to 541 s each on 16 vCPUs (AMD EPYC).", "optB88-vdW single point on a slab in our DFT code, with a search for lower electronic states, 2 runs (64 to 73 atoms): 41 to 708 s each on 16 vCPUs (AMD EPYC, Intel Xeon).", "RPBE single point on a slab in our DFT code, with a search for lower electronic states, 2 runs (64 to 73 atoms): 45 to 684 s each on 16 vCPUs (AMD EPYC, Intel Xeon).", "searches for saddles and their ends with a learned potential, and not DFT (73 atoms): 6 s on one shared H100.", "rev-vdW-DF2 force constants of an adsorbate by finite differences in our DFT code, 2 runs (73 atoms): 829 to 831 s each on 16 vCPUs (AMD EPYC, Intel Xeon)."]}